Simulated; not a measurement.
{"formula": "Sr2Np2O7", "space_group": "P2_1/m", "property": "Mössbauer parameters", "of": {"nucleus": "237Np"}, "method": {"name": "r²SCAN", "program": "dft", "known_error": "In our tests its isomer shifts missed 6 measured ones by 6 mm/s on average, of a range of 92."}, "notes": ["The parameters are for atoms at rest. They are calculated with harder PAW data than usual. Velocities are for the γ ray of 59.54 keV. They are calculated without the U, on the structure and in the magnetic order that r²SCAN+U gave. The coupling is eQVzz, for the ground level's tabulated quadrupole moment Q of +3886 mb (Stone, IAEA, INDC(NDS)-0833, 2021). A site's number counts its element's sites in the structure's order.", "The isomer shift is against NpAl₂, from the density at the nucleus by a straight line that is fitted to the measured shifts of 6 sites. So few sites, of which only one is in a metal, make the known error itself unsure. The one of Np(VI) was missed by 16 mm/s when it was left out of the fit. We haven't compared this nucleus's calculated couplings with measured ones.", "Spin–orbit coupling is left out, which can move the gradients at and beside Np. In our tests it moved some heavy elements' by next to nothing, and Bi's in Bi₂Se₃ by over half.", "The gradients are those of the magnetic state, whose order, uneven filling of the orbitals or slight distortion can give a site a gradient or an asymmetry that the structure's symmetry forbids.", "The remaining notes are on the crystal's structure and ground state.", "The ground state's moments on neptunium are the spins alone, without the orbital moments that spin–orbit coupling brings. The real moments on neptunium, and their order, may be quite different, or they may vanish.", "With spin–orbit coupling a gap in r²SCAN+U is usually too narrow, so it needn't be nearer the real one than the gap without.", "r²SCAN+U can choose the wrong magnetic order, or give one to a crystal that really has none."], "caution": "The crystal's structure or ground state is in some doubt; see the notes after the results.", "structure": {"cell": {"a": 6.57, "b": 7.988, "c": 6.976, "beta": 110.81}, "sites": [["Sr", "2a", 0, 0, 0], ["Sr", "2e", 0.0184, 0.25, 0.4868], ["Np", "2d", 0.5, 0, 0.5], ["Np", "2e", 0.4906, 0.25, 0.9683], ["O", "2e", 0.1744, 0.25, 0.8678], ["O", "2e", 0.4341, 0.25, 0.6039], ["O", "2e", 0.8131, 0.25, 0.0921], ["O", "4f", 0.1758, 0.5225, 0.397], ["O", "4f", 0.4537, 0.0444, 0.1706]], "relaxed_in": "r²SCAN+U (U = 1 eV on Np)", "starting_structure": "a guess, made by putting other elements into another crystal's structure, and relaxing or resizing it with learned potentials"}, "values": {"sites": {"Np1": {"isomer_shift_mm_per_s": -36, "quadrupole_coupling_mm_per_s": null}, "Np2": {"isomer_shift_mm_per_s": -30, "quadrupole_coupling_mm_per_s": null}}, "mean_isomer_shift_mm_per_s": -33}, "ground_state": {"method": "r²SCAN+U", "program": "dft", "energy_above_hull_meV_per_atom": 0, "magnetic_order": "ferrimagnetic"}, "notes_on_the_results": {"notes": ["At Np1 the calculation gives a quadrupole coupling eQVzz of −104.51 mm/s, from Vzz = −53.4 at 84° to its shortest bond (to O) and η = 0.74, with Vzz in 10²¹ V/m².", "At Np2 the calculation gives a quadrupole coupling eQVzz of +25.96 mm/s, from Vzz = +13.3 towards a neighbouring O and η = 0.85, with Vzz in 10²¹ V/m².", "No quadrupole coupling is given as a value, since the f shell may be partly filled, and this calculation can't be relied on for which of its orbitals are filled.", "No hyperfine field is given, since at Np it usually comes mostly from the 5f electrons' orbital moment, which needs spin–orbit coupling.", "The remaining notes are on the crystal's structure and ground state.", "The electrons with a U may settle in several states, and this is the lowest that a search found in this cell."]}, "run_times": {"this_property": ["r²SCAN single point, 2 runs (22 atoms, spin-polarised): 38 s (36 k-points) and 96 s (120 k-points) on 16 vCPUs (Intel Xeon).", "r²SCAN single point with electric field gradients (22 atoms, 120 k-points, spin-polarised, 800 eV cutoff): 6.2 min on 16 vCPUs (Intel Xeon).", "Together these used 2.3 vCPU-hours."]}}